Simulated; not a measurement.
{"formula": "Al17O21N3", "space_group": "P1", "property": "point defect", "of": {"defect": "interstitial H"}, "method": {"name": "DD-RSH-CAM supercell at one k-point, with the atoms held where r²SCAN left them after a search in PBEsol, and corrected for its size", "program": "VASP 6.6.1, with our DFT code for the band gap and the permittivities, and pydefect 0.10.1 for the correction", "known_error": "Hydrogen's levels were 0.13 eV from measured ones on average in eight semiconductors, though in wide gaps it came out deep where a shallow state is also seen."}, "notes": ["Charges from +1 to −1 were calculated, in a supercell of 82 atoms whose images lie 9.6 Å apart. There, at one mean-value k-point, away from Γ, VASP relaxed twelve defect structures with PBEsol, and then, with r²SCAN, the best at each charge that the defect held. A relaxation stops, often at its first step in the second functional, once it is predicted to gain under 4 meV more in the first or 8 meV in the second, and that gain is counted. One that runs out of steps may have up to 50 meV left. The size correction (after Kumagai and Oba) uses a static permittivity of 8.9 to 9.5 by axis.", "Only its likeliest places were calculated, so a lower one may have been missed. Only the nearest neighbours are listed, so longer bonds may be left out.", "In our tests on nine oxides of Zn, Cd or main-group metals, DD-RSH-CAM's gap was always wider than the measured one, by 0.7 eV on average. So this gap may be too wide, and levels may lie nearer one edge or both than is given.", "The remaining notes are on the crystal's structure and ground state.", "The gap in r²SCAN is typically 20 to 30% too narrow, by our tests."], "caution": "Some of these results are doubtful; see the notes after them.", "structure": {"cell": {"a": 5.656, "b": 7.923, "c": 9.643, "alpha": 66.24, "beta": 73, "gamma": 89.6}, "sites": [["Al", "1a", 0, 0, 0], ["Al", "1a", 0.0035, 0.9971, 0.5058], ["Al", "1a", 0.0824, 0.7012, 0.8335], ["Al", "1a", 0.1705, 0.1707, 0.6706], ["Al", "1a", 0.1809, 0.6571, 0.1637], ["Al", "1a", 0.2632, 0.6252, 0.5082], ["Al", "1a", 0.3358, 0.3366, 0.8489], ["Al", "1a", 0.3517, 0.3309, 0.3306], ["Al", "1a", 0.419, 0.0327, 0.1677], ["Al", "1a", 0.5026, 0.9963, 0.5072], ["Al", "1a", 0.5951, 0.9652, 0.8413], ["Al", "1a", 0.6521, 0.6619, 0.6833], ["Al", "1a", 0.6692, 0.6589, 0.1627], ["Al", "1a", 0.744, 0.3687, 0.505], ["Al", "1a", 0.8243, 0.3295, 0.8465], ["Al", "1a", 0.8287, 0.8228, 0.3447], ["Al", "1a", 0.9233, 0.294, 0.1779], ["O", "1a", 0.0096, 0.2475, 0.0021], ["O", "1a", 0.0145, 0.2391, 0.5029], ["O", "1a", 0.1456, 0.904, 0.1723], ["O", "1a", 0.1682, 0.4164, 0.1891], ["O", "1a", 0.1678, 0.4046, 0.6833], ["O", "1a", 0.1694, 0.9242, 0.6612], ["O", "1a", 0.3206, 0.089, 0.843], ["O", "1a", 0.3272, 0.0814, 0.3427], ["O", "1a", 0.338, 0.5754, 0.8327], ["O", "1a", 0.3429, 0.5828, 0.3256], ["O", "1a", 0.4944, 0.7577, 0.0202], ["O", "1a", 0.504, 0.2407, 0.9958], ["O", "1a", 0.6619, 0.4175, 0.6837], ["O", "1a", 0.6679, 0.4205, 0.1813], ["O", "1a", 0.6804, 0.9111, 0.6662], ["O", "1a", 0.6897, 0.9046, 0.1726], ["O", "1a", 0.8415, 0.0676, 0.3468], ["O", "1a", 0.8399, 0.5764, 0.8219], ["O", "1a", 0.8477, 0.5951, 0.326], ["O", "1a", 0.9982, 0.7589, 0.5003], ["O", "1a", 1.0001, 0.7455, 0.0138], ["N", "1a", 0.4823, 0.2355, 0.5063], ["N", "1a", 0.5239, 0.7585, 0.506], ["N", "1a", 0.8615, 0.0944, 0.8359]], "relaxed_in": "r²SCAN", "starting_structure": "a calculated one from the Materials Project"}, "values": {"host_band_gap_eV": 7.53, "stable_charges": null, "transition_levels": [{"charges": "+1/-1", "above_valence_band_eV": null, "below_conduction_band_eV": null}]}, "ground_state": {"method": "r²SCAN", "program": "our DFT code", "energy_above_hull_meV_per_atom": 52, "magnetic_order": "none"}, "notes_on_the_results": {"notes": ["VASP then ran DD-RSH-CAM on two of the defect's structures and on the perfect cell, with the atoms held. Those are the states that were stable in r²SCAN or might become so, and the hybrid hasn't tested any other charge. The valence-band top is the perfect cell's highest level, moved by r²SCAN's step from its k-point to the true top, and the gap of 7.5 eV is DD-RSH-CAM's by our DFT code. DD-RSH-CAM's share of exact exchange falls from 100% at short range to 32% at long range, which is the inverse of the crystal's electronic permittivity, and is half way between at 0.3 Å.", "As the Fermi level rises through the gap, the defect's charge seems to go from +1 to −1. (+1/−1) isn't settled: at a charge of 0, the search for a trapped electron found only one that has at most a quarter of its orbital on any one atom, and whose depth this method can't give. Such a carrier can still be a small polaron that one atom shares with its neighbours. By r²SCAN or r²SCAN+rVV10, with the self-interaction taken out, most that we examined had over two thirds of their orbital on seven atoms. Whatever that state's energy, the charges +1 and −1 cross 5.23 eV above the valence-band top and 2.31 eV below the conduction-band bottom, so the donor level is at least that deep. The charge of −1 may not be stable at all, since the state at a charge of 0 may lie lower.", "Counting from the valence-band top, the study from r²SCAN's energies, in HSE06's gap of 5.9 eV, has (+1/−1) unsettled at 4.07 eV.", "At a charge of +1, it has 1 O at 1.00 Å. At a charge of −1, it has 2 Al at 1.55 to 1.60 Å."]}, "run_times": {"this_property": ["Our DFT code, r²SCAN DFPT permittivity and Born charges with their ground state (41 atoms, 36 k-points, further k-points of its own for the field's response): 34 s on 16 vCPUs (AMD EPYC).", "Our DFT code, RPA@r²SCAN dielectric matrix at one q-point with its ground state (41 atoms, 2 k-points, 1,565 empty bands, 150 eV screening cutoff): 59 s on 16 vCPUs (AMD EPYC).", "Our DFT code, DD-RSH-CAM single point (41 atoms, 16 k-points): 2.7 min on 16 vCPUs (Intel Xeon).", "Our DFT code, DD-RSH-CAM's screened stand-in single point with band energies (41 atoms, 16 k-points, bands at 2 k-points): 3.5 min on 16 vCPUs (AMD EPYC).", "Our DFT code, r²SCAN single point (41 atoms, 36 k-points): 31 s on 4 vCPUs (Intel Xeon 6975P-C).", "Our DFT code, HSE06 single point with band energies (41 atoms, 16 k-points, bands at 2 k-points): 3.2 min on 16 vCPUs (AMD EPYC).", "Our DFT code, r²SCAN single point with band energies (41 atoms, 54 k-points, bands at 4 k-points): 38 s on 4 vCPUs (AMD EPYC 9R45).", "Our DFT code, r²SCAN DFPT Γ-point phonons, permittivity and Born charges with their ground state (41 atoms, 36 k-points, further k-points of its own for the field's response): 2.4 min on 16 vCPUs (AMD EPYC).", "pydefect, finite-size charge corrections, 17 runs: 2 to 4 s each on 4 vCPUs, summing to 46 s.", "Its runs, timed or not, include those on the perfect crystal, and the semilocal search for the defect's structures."]}}